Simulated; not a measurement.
{"formula": "C6H16Cl2GeP2", "space_group": "C2/c", "property": "band gap under pressure", "method": {"name": "r²SCAN+rVV10, from cells of slightly less and more volume with the shape and atoms relaxed, at 0 K", "program": "dft", "known_error": "In our tests of r²SCAN on nine mostly stiff crystals without moments, the gap's dE/d ln V was on average 1.0 eV from the measured one and its dE/dP 7 meV per GPa, though a soft crystal's error per GPa can be many times that."}, "notes": ["Its molecules, chains or layers are only weakly bound to one another, so the modulus, and any slope per GPa, is rough.", "The remaining notes are on the crystal's structure and ground state.", "In a crystal of molecules, the gap in r²SCAN+rVV10 was typically 35 to 45% narrower than by G₀W₀ in our tests."], "caution": "Some of these results are doubtful; see the notes after them.", "values": {"gap_slope_with_pressure_meV_per_GPa": null, "gap_slope_with_log_volume_eV": null, "least_direct_gap_slope_with_log_volume_eV": -0.66, "hydrostatic_bulk_modulus_GPa": 13.1}, "structure": {"cell": {"a": 9.556, "b": 10.5, "c": 12.06, "beta": 111.23}, "sites": [["Ge", "4e", 0, 0.0139, 0.25], ["C", "8f", 0.0249, 0.2211, 0.0187], ["C", "8f", 0.0789, 0.3357, 0.2478], ["C", "8f", 0.1926, 0.3223, 0.7947], ["P", "8f", 0.109, 0.1902, 0.1759], ["H", "8f", 0.0402, 0.1381, 0.9699], ["H", "8f", 0.0818, 0.3039, 0.9994], ["H", "8f", 0.0941, 0.2418, 0.5055], ["H", "8f", 0.096, 0.4166, 0.1968], ["H", "8f", 0.1328, 0.344, 0.7011], ["H", "8f", 0.1644, 0.3403, 0.3375], ["H", "8f", 0.1536, 0.2318, 0.8179], ["H", "8f", 0.1755, 0.398, 0.8506], ["Cl", "8f", 0.2391, 0.0366, 0.4391]], "relaxed_in": "r²SCAN+rVV10", "starting_structure": "a measured one from the Crystallography Open Database"}, "ground_state": {"method": "r²SCAN+rVV10", "program": "dft", "energy_above_hull_meV_per_atom": 22, "band_gap_eV": 3.99, "magnetic_order": "none"}, "notes_on_the_results": {"notes": ["With 2% less and more volume (steps of 0.02 in ln V), and the shape and atoms relaxed, the pressure changes by +0.28 and −0.24 GPa, which is a bulk modulus of 13.1 GPa. Each 1% of volume changes a by 0.40%, b by 0.29% and c by 0.21%, and the angles too.", "The r²SCAN+rVV10 gap changes by −1 meV when squeezed and by −11 meV when stretched. Those make no single slope, as the bottom of the conduction bands moves to another k-point when squeezed. The squeezed side alone gives a dE/d ln V of 0.04 eV and the stretched side −0.55, and neither counts as a result.", "The least direct gap changes by +13 meV when squeezed and by −14 meV when stretched, so its dE/d ln V is −0.66 eV and its dE/dP is 50.7 meV per GPa.", "A slope of under 1 eV in the volume is within the method's error, so even its sign is unsure."]}, "run_times": {"this_property": ["r²SCAN+rVV10 relaxation in a fixed cell, 9 runs (54 atoms, 72 k-points): from 12 s (2 steps) to 2.5 min (7 steps) on 16 vCPUs, summing to 6.6 min.", "r²SCAN+rVV10 single point with band energies, 3 runs (54 atoms, 24 k-points, bands at 35 k-points): 9 to 26 s each on 16 vCPUs, summing to 44 s.", "Together these used 1.9 vCPU-hours."]}}